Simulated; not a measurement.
{"formula": "Ge", "space_group": "Fd-3m", "property": "the optical frequencies, with the atoms that move in each", "method": {"name": "lattice dynamics at Γ, starting from the crystal as relaxed in PBEsol", "program": "our DFT code", "run_in": "PBEsol", "as_run": ["Our DFT code calculated the vibrations at Γ by perturbation theory in PBEsol, for the relaxed crystal."], "in_general": "The harmonic frequencies at the zone centre of the primitive cell are calculated in the ground state's own method and magnetic order, for a metal or an insulator. They leave out the longitudinal shift, anharmonicity and the rest of the zone, so they can't show that a crystal is stable. Against 15 or more crystals' measurements, r²SCAN's and HSE06's highest frequency was typically 2 or 3% off, more if soft. Our DFT code gives the force constants, or VASP the forces on displaced atoms, from which our own scripts take them. The scripts impose the crystal's symmetry and the acoustic sum rule, and find the modes."}, "notes": ["Our DFT code calculated the vibrations at Γ by perturbation theory in PBEsol, for the relaxed crystal."], "structure": {"origin_choice": 2, "cell": {"a": 5.676}, "sites": [["Ge", "8a", 0.125, 0.125, 0.125]], "relaxed_in": "PBEsol", "starting_structure": "a measured one from the Crystallography Open Database"}, "values": {"lowest_optical_vibration_at_Γ_in_cm⁻¹": 285, "highest_vibration_at_Γ_without_the_longitudinal_shift_in_cm⁻¹": 285}, "notes_on_the_results": {"notes": ["Optical vibrations at Γ in cm⁻¹: 285 (×3).", "The root mean square of all the frequencies at Γ, with the three acoustic ones as zero, is 201 cm⁻¹."]}, "run_times": {"this_calculation": ["Our DFT code, PBEsol DFPT Γ-point phonons with their ground state (2 atoms, 16×16×16 k-mesh): 12 s on 4 vCPUs (Intel Xeon)."]}}